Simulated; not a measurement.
{"formula": "ScSb3Te6", "space_group": "R-3m", "property": "point defect", "of": {"defect": "Mn on Sc's site"}, "method": {"name": "DD-RSH-CAM supercell at one k-point, with the atoms relaxed from where r²SCAN+rVV10 left them after a search in PBEsol, and corrected for its size, with r²SCAN+rVV10's changes of energy in a larger supercell of 120 atoms", "program": "VASP 6.6.1, with our DFT code for the band gap and the permittivities, and pydefect 0.10.1 for the correction", "known_error": "Only four levels of V to Ni in semiconductors were checked, which were 0.5 eV from measured ones on average and up to 1.2; those tests had no larger supercell and no relaxation in the hybrid."}, "notes": ["Charges from +5 to −2 were calculated, in a supercell of 60 atoms whose images lie 11.5 Å apart. There, at one mean-value k-point, away from Γ, VASP relaxed 49 defect structures with PBEsol, and then, with r²SCAN+rVV10, the best at each charge that the defect held. A relaxation stops, often at its first step in the second functional, once it is predicted to gain under 4 meV more in the first or 8 meV in the second, and that gain is counted. One that runs out of steps may have up to 50 meV left. The size correction (after Kumagai and Oba) uses a static permittivity of 17 to 76 by axis.", "Where Mn has a partly filled d or f shell, its levels are less sure, since its starting structures and spins are r²SCAN's, and a hybrid too can misplace such a shell.", "Only the nearest neighbours are listed, so longer bonds may be left out.", "The remaining notes are on the crystal's structure and ground state.", "Without spin–orbit coupling, a narrow gap in r²SCAN+rVV10 of a compound of Sb, Te, Hg or Tl can be too wide as well as too narrow."], "caution": "Some of these results are doubtful; see the notes after them.", "structure": {"cell": {"a": 8.486, "c": 31.159}, "sites": [["Sc", "6c", 0, 0, 0.3897], ["Sb", "18h", 0.166, 0.834, 0.9348], ["Te", "3a", 0, 0, 0], ["Te", "6c", 0, 0, 0.2133], ["Te", "9e", 0.5, 0, 0], ["Te", "18h", 0.1575, 0.8425, 0.5524]], "relaxed_in": "r²SCAN+rVV10", "starting_structure": "an ordered model of a disordered alloy, made by putting other elements into a structure from the Materials Project or the Crystallography Open Database and relaxing it with the learned potential PET-OMat"}, "values": {"host_band_gap_eV": 0.94, "stable_charges": [0, -1], "further_charges_may_be_stable": true, "transition_levels": [{"charges": "0/-1", "above_valence_band_eV": null, "below_conduction_band_eV": null}]}, "ground_state": {"method": "r²SCAN+rVV10", "program": "our DFT code", "energy_above_hull_meV_per_atom": 8, "magnetic_order": "none"}, "notes_on_the_results": {"notes": ["VASP then relaxed the perfect cell and four of the defect's structures in DD-RSH-CAM, on the same lattice but without dispersion forces. The perfect cell's atoms moved by up to 0.07 Å, which gained 0.12 eV, and the defect's structures were given the same moves beforehand. The valence-band top is the perfect cell's highest level, moved by r²SCAN's step from its k-point to the true top. The gap of 0.94 eV is DD-RSH-CAM's by our DFT code on r²SCAN's structure, plus the 0.04 eV by which relaxing widened it at the cell's k-point. These values leave out spin–orbit coupling, which narrows the ground state's gap by 0.08 eV. DD-RSH-CAM's share of exact exchange falls from 100% at short range to 5% at long range, which is the inverse of the crystal's electronic permittivity, and is half way between at 0.4 Å.", "With r²SCAN+rVV10, VASP also relaxed the states that are stable or nearly so in a larger supercell, of 120 atoms whose images lie 16.6 Å apart, and corrected them likewise. That changed their energies by +0.04 eV at −1. DD-RSH-CAM wasn't run in that cell, and its energies at those charges are given the same changes.", "As the Fermi level rises through the gap, the defect's charge goes from 0 to −1. (0/−1) isn't settled: at a charge of 0, a further hole may well be held like the one before it, but this method can't show by how much. It isn't known whether the defect can turn positive.", "Counting from the valence-band top, the study from r²SCAN+rVV10's energies, in HSE06's gap of 1.0 eV, has (0/−1) not settled.", "At a charge of −1, with five unpaired electrons and 98% of the atoms' spin on one Mn, it has 6 Te at 2.93 to 3.17 Å, where Sc had 6 Te at 2.93 to 3.00 Å.", "In DD-RSH-CAM some of the charge is in a band at a charge of +4 and 0, so those are left out.", "At a charge of −2 the run of a structure that isn't among the stable ones in r²SCAN didn't finish soundly, and is left out.", "The defect's own relaxation in DD-RSH-CAM gained 0.04 eV at −1.", "These further numbers aren't settled. A state at a charge of 0 isn't counted, since some of the charge is in a band. If it is counted, then by DD-RSH-CAM's own states, at +4, 0 and −1, (0/−1) lies 0.02 eV above the valence-band top. The energy of so spread a hole depends on the cell. At its one k-point, the perfect crystal's highest filled level lies 0.15 eV below the valence-band top, and the hole gains up to 0.07 eV by exchange with itself."]}, "run_times": {"this_property": ["Our DFT code, r²SCAN DFPT permittivity and Born charges with their ground state (20 atoms, 108 k-points, 256-point k-mesh for the density and further k-points of its own for the field's response): 7.1 min on 16 vCPUs (AMD EPYC).", "Our DFT code, RPA@r²SCAN dielectric matrix at one q-point with its ground state (20 atoms, 1 k-point, 2,702 empty bands, 100 eV screening cutoff): 66 s on 16 vCPUs (AMD EPYC).", "Our DFT code, DD-RSH-CAM single point (20 atoms, 25 k-points): 2.6 min on 16 vCPUs (AMD EPYC).", "Our DFT code, DD-RSH-CAM's screened stand-in single point with band energies (20 atoms, 25 k-points, bands at 4 k-points): 3.3 min on 32 vCPUs (AMD EPYC).", "Our DFT code, r²SCAN single point (20 atoms, 16 k-points): 10 s on 4 vCPUs (AMD EPYC).", "Our DFT code, r²SCAN single point (20 atoms, 108 k-points): 12 s on 16 vCPUs (AMD EPYC).", "Our DFT code, r²SCAN single point with band energies, 2 runs (20 atoms, 49 k-points): 12 s (bands at 19 k-points) and 15 s (bands at 39 k-points) on 16 vCPUs (AMD EPYC).", "Our DFT code, r²SCAN single point with band energies (20 atoms, 36 k-points, bands at 4 k-points): 14 s on 4 vCPUs (AMD EPYC).", "Our DFT code, HSE06 single point with band energies (20 atoms, 25 k-points, bands at 4 k-points): 2.4 min on 32 vCPUs (AMD EPYC).", "Our DFT code, r²SCAN DFPT Γ-point phonons, permittivity and Born charges with their ground state (20 atoms, 49 k-points, 196-point k-mesh for the density and further k-points of its own for the field's response): 9.3 min on 16 vCPUs (AMD EPYC).", "pydefect, finite-size charge corrections, 49 runs: 2 to 4 s each on 4 vCPUs (AMD EPYC), summing to 2.2 min.", "Its runs, timed or not, include those on the perfect crystal, and the semilocal search for the defect's structures."]}}